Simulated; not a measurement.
{"formula": "La2Pd4Ga3Bi", "space_group": "P-4m2", "property": "Bader charges", "method": {"name": "r²SCAN, with Bader's analysis of the density", "program": "our DFT code", "known_error": "In our tests on over 100 crystals, our DFT code's and VASP's mean charges of an element differed by 0.01 e in the median, and by about 0.3 e at most, in perchlorates, where our DFT code's match a calculation with all the electrons."}, "notes": ["Sites are numbered by element in the order of the structure's list, and are given only where an element's atoms differ by 0.05 e or more.", "A Bader charge is not an oxidation state: in a salt it's usually smaller, and in an alloy it also counts how the atoms share the space.", "Our own script averages the atoms' charges, and gives any maximum of the density on a bond between two like atoms of a non-metal or metalloid to those atoms.", "Electrons between the atoms, as in an electride, count as an atom's unless the density has a maximum there.", "The values leave out spin–orbit coupling."], "structure": {"cell": {"a": 4.484, "c": 10.409}, "sites": [["La", "2g", 0, 0.5, 0.2387], ["Pd", "1a", 0, 0, 0], ["Pd", "1b", 0.5, 0.5, 0], ["Pd", "2g", 0, 0.5, 0.6507], ["Ga", "1c", 0.5, 0.5, 0.5], ["Ga", "2g", 0, 0.5, 0.8877], ["Bi", "1d", 0, 0, 0.5]], "relaxed_in": "r²SCAN", "starting_structure": "a calculated one from the Alexandria database"}, "values": {"mean_charges_e": {"La": 1.63, "Pd": -0.9, "Ga": 0.14, "Bi": -0.09}, "charges_of_unlike_sites_e": {"Pd1": -0.83, "Pd2": -0.82, "Pd3": -0.97, "Ga1": 0.05, "Ga2": 0.19}, "mean_basin_volumes_Å3": {"La": 22.6, "Pd": 22.1, "Ga": 16.7, "Bi": 25.2}}, "ground_state": {"method": "r²SCAN", "program": "our DFT code", "energy_above_hull_meV_per_atom": 111, "magnetic_order": "none"}, "run_times": {"this_property": ["Our DFT code, r²SCAN single point with Bader charges (10 atoms, 432 k-points): 52 s on 4 vCPUs (Intel Xeon)."]}}